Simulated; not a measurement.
{"formula": "C16H14N4O4", "space_group": "P-1", "property": "electric field gradients and quadrupole couplings", "method": {"name": "r²SCAN+rVV10", "program": "dft", "known_error": "In our tests on 74 crystals, 83 quadrupole couplings of various elements lay typically 10% from the measured ones, and within 25% four times in five, though small ones can be far off."}, "notes": ["The gradients are for atoms at rest. Vzz is the tensor's principal value of largest size. A coupling is the size of eQVzz/h, for the isotope's tabulated quadrupole moment Q (Stone, IAEA, INDC(NDS)-0833, 2021). A site's number counts its element's sites in the structure's order.", "Our tests had no ²H, and no ¹⁴N in a molecule. Where water or a CH₃, NH₃ or NH₄ group turns, a measured coupling is an average, and can be far smaller."], "caution": "Some of these results are doubtful; see the notes after them.", "values": {"sites": {"C1": {"Vzz_1e21_V_per_m2": 3.08, "asymmetry": 0.23}, "C2": {"Vzz_1e21_V_per_m2": 3.49, "asymmetry": 0.36}, "C3": {"Vzz_1e21_V_per_m2": 3.58, "asymmetry": 0.74}, "C4": {"Vzz_1e21_V_per_m2": 3.14, "asymmetry": 0.56}, "C5": {"Vzz_1e21_V_per_m2": -2.77, "asymmetry": 0.84}, "C6": {"Vzz_1e21_V_per_m2": 1.7, "asymmetry": 0.48}, "C7": {"Vzz_1e21_V_per_m2": 3.0, "asymmetry": 0.06}, "C8": {"Vzz_1e21_V_per_m2": 2.42, "asymmetry": 0.91}, "C9": {"Vzz_1e21_V_per_m2": 4.42, "asymmetry": 0.02}, "C10": {"Vzz_1e21_V_per_m2": 1.79, "asymmetry": 0.91}, "C11": {"Vzz_1e21_V_per_m2": -2.55, "asymmetry": 0.46}, "C12": {"Vzz_1e21_V_per_m2": -3.38, "asymmetry": 0.28}, "C13": {"Vzz_1e21_V_per_m2": -2.8, "asymmetry": 0.8}, "C14": {"Vzz_1e21_V_per_m2": 1.84, "asymmetry": 0.12}, "C15": {"Vzz_1e21_V_per_m2": 2.07, "asymmetry": 0.26}, "C16": {"Vzz_1e21_V_per_m2": 4.8, "asymmetry": 0.03}, "H1": {"Vzz_1e21_V_per_m2": 2.73, "asymmetry": 0.05, "isotope": "2H", "quadrupole_coupling_size_MHz": 0.189, "highest_NQR_line_MHz": 0.144}, "H2": {"Vzz_1e21_V_per_m2": 2.86, "asymmetry": 0.03, "isotope": "2H", "quadrupole_coupling_size_MHz": 0.198, "highest_NQR_line_MHz": 0.15}, "H3": {"Vzz_1e21_V_per_m2": 2.69, "asymmetry": 0.07, "isotope": "2H", "quadrupole_coupling_size_MHz": 0.186, "highest_NQR_line_MHz": 0.143}, "H4": {"Vzz_1e21_V_per_m2": 2.67, "asymmetry": 0.07, "isotope": "2H", "quadrupole_coupling_size_MHz": 0.185, "highest_NQR_line_MHz": 0.142}, "H5": {"Vzz_1e21_V_per_m2": 2.87, "asymmetry": 0.06, "isotope": "2H", "quadrupole_coupling_size_MHz": 0.198, "highest_NQR_line_MHz": 0.152}, "H6": {"Vzz_1e21_V_per_m2": 2.85, "asymmetry": 0.08, "isotope": "2H", "quadrupole_coupling_size_MHz": 0.197, "highest_NQR_line_MHz": 0.152}, "H7": {"Vzz_1e21_V_per_m2": 3.59, "asymmetry": 0.19, "isotope": "2H", "quadrupole_coupling_size_MHz": 0.248, "highest_NQR_line_MHz": 0.198}, "H8": {"Vzz_1e21_V_per_m2": 2.8, "asymmetry": 0.1, "isotope": "2H", "quadrupole_coupling_size_MHz": 0.194, "highest_NQR_line_MHz": 0.15}, "H9": {"Vzz_1e21_V_per_m2": 2.6, "asymmetry": 0.09, "isotope": "2H", "quadrupole_coupling_size_MHz": 0.18, "highest_NQR_line_MHz": 0.139}, "H10": {"Vzz_1e21_V_per_m2": 2.71, "asymmetry": 0.08, "isotope": "2H", "quadrupole_coupling_size_MHz": 0.187, "highest_NQR_line_MHz": 0.144}, "H11": {"Vzz_1e21_V_per_m2": 2.79, "asymmetry": 0.1, "isotope": "2H", "quadrupole_coupling_size_MHz": 0.193, "highest_NQR_line_MHz": 0.15}, "H12": {"Vzz_1e21_V_per_m2": 2.93, "asymmetry": 0.07, "isotope": "2H", "quadrupole_coupling_size_MHz": 0.203, "highest_NQR_line_MHz": 0.155}, "H13": {"Vzz_1e21_V_per_m2": 2.97, "asymmetry": 0.08, "isotope": "2H", "quadrupole_coupling_size_MHz": 0.205, "highest_NQR_line_MHz": 0.158}, "H14": {"Vzz_1e21_V_per_m2": 2.66, "asymmetry": 0.1, "isotope": "2H", "quadrupole_coupling_size_MHz": 0.184, "highest_NQR_line_MHz": 0.143}, "O1": {"Vzz_1e21_V_per_m2": -22.0, "asymmetry": 0.71, "isotope": "17O", "quadrupole_coupling_size_MHz": 13.6, "highest_NQR_line_MHz": 3.78}, "O2": {"Vzz_1e21_V_per_m2": -21.7, "asymmetry": 0.73, "isotope": "17O", "quadrupole_coupling_size_MHz": 13.4, "highest_NQR_line_MHz": 3.72}, "O3": {"Vzz_1e21_V_per_m2": 17.3, "asymmetry": 0.75, "isotope": "17O", "quadrupole_coupling_size_MHz": 10.7, "highest_NQR_line_MHz": 2.95}, "O4": {"Vzz_1e21_V_per_m2": 17.4, "asymmetry": 0.79, "isotope": "17O", "quadrupole_coupling_size_MHz": 10.7, "highest_NQR_line_MHz": 2.94}, "N1": {"Vzz_1e21_V_per_m2": -8.28, "asymmetry": 0.08, "Vzz_axis": "at 54° to its shortest bond (to C)", "isotope": "14N", "quadrupole_coupling_size_MHz": 4.09, "highest_NQR_line_MHz": 3.15}, "N2": {"Vzz_1e21_V_per_m2": -8.73, "asymmetry": 0.07, "Vzz_axis": "at 61° to its shortest bond (to C)", "isotope": "14N", "quadrupole_coupling_size_MHz": 4.32, "highest_NQR_line_MHz": 3.31}, "N3": {"Vzz_1e21_V_per_m2": -2.4, "asymmetry": 0.15, "Vzz_axis": "at 62° to its shortest bond (to O)", "isotope": "14N", "quadrupole_coupling_size_MHz": 1.19, "highest_NQR_line_MHz": 0.935}, "N4": {"Vzz_1e21_V_per_m2": -7.49, "asymmetry": 0.31, "Vzz_axis": "at 90° to the line to its nearest atom, an H", "isotope": "14N", "quadrupole_coupling_size_MHz": 3.7, "highest_NQR_line_MHz": 3.06}}}, "structure": {"cell": {"a": 6.892, "b": 10.037, "c": 11.114, "alpha": 72.4, "beta": 83.26, "gamma": 69.48}, "sites": [["C", "2i", 0.1109, 0.3007, 0.4192], ["C", "2i", 0.1311, 0.1675, 0.4011], ["C", "2i", 0.1226, 0.657, 0.2408], ["C", "2i", 0.1344, 0.4181, 0.317], ["C", "2i", 0.1764, 0.1494, 0.2796], ["C", "2i", 0.1796, 0.3981, 0.1939], ["C", "2i", 0.1997, 0.2616, 0.1766], ["C", "2i", 0.2005, 0.525, 0.096], ["C", "2i", 0.2875, 0.0364, 0.8698], ["C", "2i", 0.2866, 0.763, 0.8703], ["C", "2i", 0.291, 0.6229, 0.8702], ["C", "2i", 0.3233, 0.8615, 0.7586], ["C", "2i", 0.3346, 0.5814, 0.757], ["C", "2i", 0.3647, 0.821, 0.6467], ["C", "2i", 0.3703, 0.6815, 0.6467], ["C", "2i", 0.3916, 0.3957, 0.6531], ["H", "2i", 0.0708, 0.3216, 0.5107], ["H", "2i", 0.1082, 0.078, 0.4781], ["H", "2i", 0.0995, 0.7629, 0.2571], ["H", "2i", 0.1344, 0.0372, 0.9095], ["H", "2i", 0.2302, 0.2398, 0.0852], ["H", "2i", 0.2513, 0.7921, 0.9578], ["H", "2i", 0.2832, 0.4173, 0.9602], ["H", "2i", 0.2971, 0.1471, 0.8489], ["H", "2i", 0.2786, 0.4644, 0.5786], ["H", "2i", 0.406, 0.9589, 0.9384], ["H", "2i", 0.3929, 0.2819, 0.6784], ["H", "2i", 0.3951, 0.8972, 0.5604], ["H", "2i", 0.4006, 0.6521, 0.5589], ["H", "2i", 0.4535, 0.6012, 0.3785], ["O", "2i", 0.1878, 0.9071, 0.3561], ["O", "2i", 0.2274, -0.0066, 0.1543], ["O", "2i", 0.3224, 0.9994, 0.7532], ["O", "2i", 0.3351, 0.4429, 0.7653], ["N", "2i", 0.1101, 0.5485, 0.34], ["N", "2i", 0.1649, 0.6528, 0.121], ["N", "2i", 0.1987, 0.0078, 0.2618], ["N", "2i", 0.2562, 0.5159, 0.9768]], "relaxed_in": "r²SCAN+rVV10", "starting_structure": "a measured one from the Crystallography Open Database"}, "ground_state": {"method": "r²SCAN+rVV10", "program": "dft", "energy_above_hull_meV_per_atom": 324, "magnetic_order": "none"}, "notes_on_the_results": {"notes": ["By Löwdin's projections, N1's p orbital along the axis of Vzz holds 1.60 electrons, and the two across it 1.17 each on average; N2's p orbital along the axis of Vzz holds 1.60 electrons, and the two across it 1.18 each on average; N4's p orbital along the axis of Vzz holds 1.59 electrons, and the two across it 1.24 each on average. These counts move charge from anions to cations, so they compare only between sites with like neighbours, and to about 0.03 electron. In our tests such counts followed large changes of a gradient, but not always those of about 10%.", "Where the asymmetry is near 1, Vzz's sign and axis say little.", "The remaining notes are on the crystal's structure and ground state.", "Its volume ends 8% smaller than in the measured structure from which it began. The calculation leaves out thermal and zero-point expansion.", "In our tests on crystals of molecules, so narrow a gap in r²SCAN+rVV10 was typically 25 to 40% narrower than HSE06's, which may itself be too narrow."]}, "run_times": {"this_property": ["r²SCAN+rVV10 single point with electric field gradients (76 atoms, 72 k-points): 22 s on 16 vCPUs (AMD EPYC).", "r²SCAN+rVV10 single point (76 atoms, 72 k-points): 64 s on 16 vCPUs (Intel Xeon).", "Together these used 23 vCPU-minutes."]}}